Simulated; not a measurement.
{"material": "Pt(111) on Hf-ended SrHfO₃(010) (orthorhombic perovskite structure)", "family": "metal films on oxides and halides", "design": {"metal": "Pt(111)", "substrate": "SrHfO3(010):Hf"}, "interface": "Pt(111) on Hf-ended SrHfO₃(010) (orthorhombic perovskite structure)", "metal_structure": "fcc", "model": "A clean film on a clean face, at 0 K. It is strained to a common cell with at least six of its atoms to a layer, and never to a smaller one or a multiple of that, even where the two lattices match, so it usually meets the face at many different sites. The work of adhesion is the work to part them, or twice the metal's surface energy if that is less. The contact angle follows from it by the Young–Dupré equation.", "method": "r²SCAN+rVV10 with PAW at 450 eV, in the DFT code. The learned potential PET-MAD searched for the face's reconstruction and the film's placing, and DFT relaxed the lowest that it found, with the ceramic's lower half held and the film's outer layers rigid. There is no dipole correction. Each material's crystal and surface energy, and an insulator's band edges, were calculated once beforehand, and aren't among this design's timed runs.", "check_against_measurements": {"summary": "The work of adhesion was compared with published wetting, mostly read at second hand (Harding 1970, Ogino 1973, Li 1992, Gladkikh 2015, and others). Nearly all is of liquid drops, whose works were divided by 0.78, the median ratio of the liquids' measured tensions to the calculated surface energies. On 46 pairs, changes were 0.73 J/m² off, against 0.84 for predicting none, but changes of substrate alone were no better than predicting none, and Fe, Co and Ni on silica came out about 1 J/m² too low. So the least change is supported only for a change of metal. A single contact angle, fitted to all pairs, does better, at 0.60. Pairs that reacted in the laboratory were left out, though some are allowed here, such as Ti on MgO. The angle was not scored, and the height and the barrier are unchecked. Three pairs that were found later, on Y₂O₃ and BaTiO₃, were missed by 0.4 to 0.6 J/m², and leave those figures nearly as they are. Only 16 of the listed crystals were compared, so the rest are unchecked, as are films of Sb, Bi and compounds.", "properties": {"work of adhesion": {"bar": "missed, with an error in a change of 0.73 J/m² where at most 0.45 was allowed, and 73% of signs right where 80% were needed", "least_change_taken_as_resolved": "0.8 J/m²"}}, "failed": {"a work of adhesion's change between two substrates": "an error in a change of 0.68 J/m², against a bar of 0.45 and 0.60 for predicting no change"}}, "warnings": ["This face's ending names its highest atoms, or an ionic crystal's highest cation, which needn't make up its whole outer plane."], "work_of_adhesion_J_per_m2": 1.46, "work_to_part_J_per_m2": 1.46, "work_to_part_before_sides_relax_J_per_m2": 1.91, "work_to_part_by_PET_MAD_J_per_m2": 0.93, "given_back_as_sides_relax_J_per_m2": {"film": 0.07, "ceramic": 0.38}, "contact_angle_degrees": 108, "metal_surface_energy_J_per_m2": 2.1, "ceramic_surface_energy_mean_of_both_faces_J_per_m2": 1.52, "first_layer_above_highest_ceramic_atom_angstrom": 2.18, "first_layer_to_nearest_ceramic_atom": {"Pt–Sr": {"least_angstrom": 4.54, "mean_angstrom": 4.82, "film_atoms": 15, "film_atoms_near_the_least": 8, "near_means_within_angstrom": 0.35}, "Pt–O": {"least_angstrom": 2.1, "mean_angstrom": 2.88, "film_atoms": 15, "film_atoms_near_the_least": 4, "near_means_within_angstrom": 0.35}, "Pt–Hf": {"least_angstrom": 2.79, "mean_angstrom": 3.13, "film_atoms": 15, "film_atoms_near_the_least": 7, "near_means_within_angstrom": 0.35}}, "in_the_top_angstrom_of_a_cell_of_the_bare_face": "4 O and 2 Hf", "area_angstrom2": 99.8, "film_principal_strains": [0.018, -0.0207], "angle_as_laid_between_film_shortest_in_plane_bond_and_face_shortest_repeat_degrees": 15.9, "k_mesh": [3, 2, 1], "electron_barrier_with_HSE06_edges_eV": 3.49, "ceramic_HSE06_gap_on_its_mesh_eV": 5.88, "barrier_range_over_the_middle_atoms_eV": 0.51, "barrier_definition": "The bulk's HSE06 conduction edge, lined up on the electrostatic potential at the slab's middle atoms, less the slab's r²SCAN+rVV10 Fermi level. The range is the span of those atoms' line-ups. That span is between single sites of a thin, relaxed slab, and isn't the mean's error. In 173 test designs the innermost atoms alone moved the mean by at most about 0.25 eV.", "bulk_HSE06_and_r2SCAN_edges_seconds_on_16_CPUs": 79, "crystals": ["SrHfO₃ is indexed in Pnma, with a = 5.781 Å, b = 8.139 Å, c = 5.754 Å, as DFT relaxed it. It started from the Materials Project's entry mp-3378, which PET-MAD relaxed first."], "structure_relaxed_by_PET_MAD": {"cell_angstrom": [[5.754, 5.781, 0.0], [-11.507, 5.781, 0.0], [0.0, 0.0, 26.553]], "elements": ["Sr", "Sr", "Sr", "Sr", "Sr", "Sr", "O", "O", "O", "O", "O", "O", "O", "O", "O", "O", "O", "O", "Hf", "Hf", "Hf", "Hf", "Hf", "Hf", "O", "O", "O", "O", "O", "O", "Sr", "Sr", "Sr", "Sr", "Sr", "Sr", "O", "O", "O", "O", "O", "O", "O", "O", "O", "O", "O", "O", "Hf", "Hf", "Hf", "Hf", "Hf", "Hf", "O", "O", "O", "O", "O", "O", "Pt", "Pt", "Pt", "Pt", "Pt", "Pt", "Pt", "Pt", "Pt", "Pt", "Pt", "Pt", "Pt", "Pt", "Pt", "Pt", "Pt", "Pt", "Pt", "Pt", "Pt", "Pt", "Pt", "Pt", "Pt", "Pt", "Pt", "Pt", "Pt", "Pt", "Pt", "Pt", "Pt", "Pt", "Pt", "Pt", "Pt", "Pt", "Pt", "Pt", "Pt", "Pt", "Pt", "Pt", "Pt", "Pt", "Pt", "Pt", "Pt", "Pt", "Pt", "Pt", "Pt", "Pt", "Pt", "Pt", "Pt", "Pt", "Pt", "Pt"], "positions_angstrom": [[-5.853, 11.34, 5.641], [-0.099, 5.559, 5.641], [-5.853, 5.559, 5.641], [-2.777, 8.449, 5.642], [-8.531, 8.449, 5.642], [-2.777, 2.668, 5.642], [-0.382, 8.822, 5.5], [-6.136, 8.822, 5.5], [-0.382, 3.041, 5.5], [-2.494, 5.931, 5.5], [-8.248, 5.931, 5.5], [3.26, 5.931, 5.5], [-4.088, 9.878, 7.228], [1.665, 4.096, 7.228], [-4.088, 4.096, 7.228], [-4.542, 6.987, 7.228], [-10.296, 6.987, 7.228], [1.212, 6.987, 7.228], [-2.884, 5.756, 7.483], [-8.638, 5.756, 7.483], [2.87, 5.756, 7.483], [-5.747, 8.646, 7.483], [0.007, 2.865, 7.483], [0.007, 8.646, 7.483], [-7.004, 4.524, 7.822], [-7.004, 10.305, 7.822], [-1.251, 4.524, 7.822], [-1.626, 7.414, 7.822], [-7.38, 7.414, 7.822], [-1.626, 1.633, 7.822], [-2.841, 8.815, 9.621], [2.929, 2.932, 9.614], [-2.912, 2.955, 9.642], [0.019, 5.858, 9.636], [-5.814, 5.878, 9.607], [-0.003, 0.029, 9.641], [-8.989, 5.88, 9.575], [2.519, 5.584, 9.554], [-3.33, 5.744, 9.6], [-5.358, 8.529, 9.576], [0.446, 2.849, 9.601], [-5.425, 3.045, 9.551], [-1.505, 7.3, 11.156], [-7.21, 7.272, 11.218], [-1.423, 1.451, 11.156], [-7.122, 4.422, 11.249], [4.293, 4.334, 11.236], [-1.423, 4.375, 11.075], [-5.781, 8.715, 11.569], [-0.073, 2.936, 11.55], [-5.76, 2.879, 11.553], [-2.82, 5.791, 11.55], [-8.588, 5.8, 11.586], [2.873, 5.842, 11.542], [-4.463, 7.029, 11.964], [1.536, 1.634, 11.966], [1.43, 7.24, 11.341], [-4.296, 10.128, 11.484], [1.234, 4.554, 11.929], [-4.087, 4.126, 11.933], [-2.564, 8.391, 14.275], [-0.706, 10.326, 14.184], [-3.357, 11.034, 14.312], [-6.089, 11.818, 14.278], [-8.739, 12.616, 14.235], [0.095, 7.607, 14.226], [1.196, 12.359, 14.032], [-1.471, 13.007, 14.174], [-4.132, 13.668, 14.033], [-6.854, 14.533, 14.219], [1.962, 9.614, 13.982], [-5.303, 9.177, 14.311], [-7.964, 9.897, 14.186], [-4.878, 16.425, 13.969], [3.959, 11.479, 14.207], [-1.408, 7.191, 16.547], [0.498, 9.161, 16.481], [-2.169, 9.921, 16.562], [-4.905, 10.702, 16.585], [-7.617, 11.457, 16.542], [-10.263, 12.183, 16.489], [2.387, 11.077, 16.43], [-0.248, 11.862, 16.452], [-2.973, 12.627, 16.519], [-5.683, 13.399, 16.509], [-8.396, 14.2, 16.496], [-4.097, 7.975, 16.538], [-1.069, 14.531, 16.546], [-3.764, 15.265, 16.402], [-6.404, 16.068, 16.474], [-0.28, 6.065, 18.786], [1.638, 7.992, 18.786], [-1.047, 8.762, 18.786], [-3.732, 9.533, 18.786], [-6.418, 10.304, 18.786], [-9.103, 11.075, 18.786], [3.556, 9.919, 18.786], [0.87, 10.69, 18.786], [-1.815, 11.46, 18.786], [-4.5, 12.231, 18.786], [-7.185, 13.002, 18.786], [2.788, 12.616, 18.786], [0.103, 13.387, 18.786], [-2.582, 14.158, 18.786], [-5.267, 14.929, 18.786], [-2.582, 8.377, 21.053], [-0.664, 10.304, 21.053], [-3.349, 11.075, 21.053], [-6.034, 11.846, 21.053], [-8.719, 12.616, 21.053], [0.103, 7.606, 21.053], [1.254, 12.231, 21.053], [-1.431, 13.002, 21.053], [-4.116, 13.773, 21.053], [-6.801, 14.544, 21.053], [2.021, 9.533, 21.053], [-5.267, 9.148, 21.053], [-7.952, 9.919, 21.053], [-4.883, 16.47, 21.053], [3.939, 11.46, 21.053]]}, "structure_relaxed_by_DFT": {"cell_angstrom": [[5.754, 5.781, 0.0], [-11.507, 5.781, 0.0], [0.0, 0.0, 26.553]], "elements": ["Sr", "Sr", "Sr", "Sr", "Sr", "Sr", "O", "O", "O", "O", "O", "O", "O", "O", "O", "O", "O", "O", "Hf", "Hf", "Hf", "Hf", "Hf", "Hf", "O", "O", "O", "O", "O", "O", "Sr", "Sr", "Sr", "Sr", "Sr", "Sr", "O", "O", "O", "O", "O", "O", "O", "O", "O", "O", "O", "O", "Hf", "Hf", "Hf", "Hf", "Hf", "Hf", "O", "O", "O", "O", "O", "O", "Pt", "Pt", "Pt", "Pt", "Pt", "Pt", "Pt", "Pt", "Pt", "Pt", "Pt", "Pt", "Pt", "Pt", "Pt", "Pt", "Pt", "Pt", "Pt", "Pt", "Pt", "Pt", "Pt", "Pt", "Pt", "Pt", "Pt", "Pt", "Pt", "Pt", "Pt", "Pt", "Pt", "Pt", "Pt", "Pt", "Pt", "Pt", "Pt", "Pt", "Pt", "Pt", "Pt", "Pt", "Pt", "Pt", "Pt", "Pt", "Pt", "Pt", "Pt", "Pt", "Pt", "Pt", "Pt", "Pt", "Pt", "Pt", "Pt", "Pt"], "positions_angstrom": [[-5.853, 11.34, 5.641], [-0.099, 5.559, 5.641], [-5.853, 5.559, 5.641], [-2.777, 8.449, 5.642], [-8.531, 8.449, 5.642], [-2.777, 2.668, 5.642], [-0.382, 8.822, 5.5], [-6.136, 8.822, 5.5], [-0.382, 3.041, 5.5], [-2.494, 5.931, 5.5], [-8.248, 5.931, 5.5], [3.26, 5.931, 5.5], [-4.088, 9.878, 7.228], [1.665, 4.096, 7.228], [-4.088, 4.096, 7.228], [-4.542, 6.987, 7.228], [-10.296, 6.987, 7.228], [1.212, 6.987, 7.228], [-2.884, 5.756, 7.483], [-8.638, 5.756, 7.483], [2.87, 5.756, 7.483], [-5.747, 8.646, 7.483], [0.007, 2.865, 7.483], [0.007, 8.646, 7.483], [-7.004, 4.524, 7.822], [-7.004, 10.305, 7.822], [-1.251, 4.524, 7.822], [-1.626, 7.414, 7.822], [-7.38, 7.414, 7.822], [-1.626, 1.633, 7.822], [-2.832, 8.822, 9.6], [2.936, 2.938, 9.596], [-2.912, 2.969, 9.615], [0.018, 5.863, 9.606], [-5.819, 5.879, 9.591], [-0.01, 0.038, 9.617], [-8.991, 5.896, 9.573], [2.508, 5.557, 9.553], [-3.347, 5.738, 9.598], [-5.348, 8.524, 9.572], [0.465, 2.852, 9.599], [-5.421, 3.083, 9.552], [-1.5, 7.305, 11.138], [-7.211, 7.28, 11.231], [-1.429, 1.461, 11.132], [-7.117, 4.435, 11.27], [4.293, 4.334, 11.249], [-1.415, 4.384, 11.049], [-5.763, 8.713, 11.544], [-0.076, 2.941, 11.524], [-5.75, 2.885, 11.533], [-2.812, 5.794, 11.524], [-8.601, 5.81, 11.562], [2.869, 5.845, 11.518], [-4.462, 7.018, 11.947], [1.541, 1.654, 11.962], [1.427, 7.241, 11.317], [-4.299, 10.139, 11.471], [1.243, 4.55, 11.957], [-4.079, 4.129, 11.955], [-2.54, 8.37, 14.209], [-0.682, 10.304, 14.141], [-3.337, 11.006, 14.253], [-6.06, 11.794, 14.209], [-8.708, 12.597, 14.197], [0.116, 7.582, 14.183], [1.218, 12.328, 14.028], [-1.451, 12.991, 14.126], [-4.117, 13.663, 14.04], [-6.823, 14.5, 14.198], [2.006, 9.559, 14.0], [-5.279, 9.171, 14.254], [-7.942, 9.882, 14.146], [-4.874, 16.424, 14.01], [3.964, 11.462, 14.185], [-1.421, 7.218, 16.484], [0.492, 9.162, 16.418], [-2.175, 9.922, 16.504], [-4.899, 10.705, 16.512], [-7.597, 11.46, 16.482], [-10.259, 12.201, 16.443], [2.381, 11.095, 16.392], [-0.263, 11.864, 16.404], [-2.973, 12.634, 16.458], [-5.665, 13.389, 16.452], [-8.39, 14.21, 16.445], [-4.104, 7.988, 16.475], [-1.068, 14.542, 16.482], [-3.753, 15.284, 16.373], [-6.4, 16.085, 16.425], [-0.295, 6.083, 18.714], [1.623, 8.01, 18.714], [-1.062, 8.781, 18.714], [-3.747, 9.552, 18.714], [-6.432, 10.323, 18.714], [-9.117, 11.094, 18.714], [3.541, 9.937, 18.714], [0.856, 10.708, 18.714], [-1.829, 11.479, 18.714], [-4.514, 12.25, 18.714], [-7.2, 13.021, 18.714], [2.774, 12.635, 18.714], [0.088, 13.406, 18.714], [-2.596, 14.177, 18.714], [-5.282, 14.948, 18.714], [-2.597, 8.396, 20.98], [-0.679, 10.323, 20.98], [-3.364, 11.094, 20.98], [-6.049, 11.864, 20.98], [-8.734, 12.635, 20.98], [0.088, 7.625, 20.98], [1.239, 12.25, 20.98], [-1.446, 13.021, 20.98], [-4.131, 13.791, 20.98], [-6.816, 14.562, 20.98], [2.006, 9.552, 20.98], [-5.282, 9.167, 20.98], [-7.967, 9.937, 20.98], [-4.898, 16.489, 20.98], [3.924, 11.479, 20.98]]}, "run_times": ["search of a film's placings with PET-MAD (120 atoms): 74 s on 16 vCPUs (AMD EPYC).", "r²SCAN+rVV10 relaxation of a slab, 5 runs (60 to 120 atoms): 46 to 348 s each on 16 vCPUs (AMD EPYC, Intel Xeon).", "r²SCAN+rVV10 levels of a slab (120 atoms): 101 s on 16 vCPUs (AMD EPYC)."]}